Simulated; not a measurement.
{"formula": "Pb2P3O10", "space_group": "Cm", "property": "Bader charges", "method": {"name": "r²SCAN, with Bader's analysis of the density", "program": "our DFT code", "known_error": "In our tests on over 100 crystals, our DFT code's and VASP's mean charges of an element differed by 0.01 e in the median, and by about 0.3 e at most, in perchlorates, where our DFT code's match a calculation with all the electrons."}, "notes": ["Sites are numbered by element in the order of the structure's list, and are given only where an element's atoms differ by 0.05 e or more.", "A Bader charge is not an oxidation state: in a salt it's usually smaller, and in an alloy it also counts how the atoms share the space.", "Our own script averages the atoms' charges, and gives any maximum of the density on a bond between two like atoms of a non-metal or metalloid to those atoms.", "Electrons between the atoms, as in an electride, count as an atom's unless the density has a maximum there.", "The values leave out spin–orbit coupling."], "values": {"mean_charges_e": {"Pb": 1.68, "P": 3.85, "O": -1.49}, "charges_of_unlike_sites_e": {"O1": -1.47, "O2": -1.5, "O3": -1.44, "O4": -1.47, "O5": -1.6, "O6": -1.47}, "mean_basin_volumes_Å3": {"Pb": 19.9, "P": 2.9, "O": 15.1}}, "structure": {"cell": {"a": 5.536, "b": 14.834, "c": 4.914, "beta": 98.26}, "sites": [["Pb", "4b", 0, 0.1473, 0], ["P", "2a", 0.4526, 0, 0.7524], ["P", "4b", 0.0789, 0.3405, 0.4602], ["O", "2a", 0.2585, 0, 0.9393], ["O", "2a", 0.7163, 0, 0.873], ["O", "4b", 0.1558, 0.2831, 0.7176], ["O", "4b", 0.2976, 0.3886, 0.3776], ["O", "4b", 0.3929, 0.0839, 0.5512], ["O", "4b", 0.4148, 0.2079, 0.231]], "relaxed_in": "r²SCAN", "starting_structure": "a calculated one from the Materials Project"}, "ground_state": {"method": "r²SCAN", "program": "our DFT code", "energy_above_hull_meV_per_atom": 64, "magnetic_order": "none"}, "run_times": {"this_property": ["Our DFT code, r²SCAN single point with Bader charges (15 atoms, 448 k-points): 26 s on 16 vCPUs (AMD EPYC)."]}}